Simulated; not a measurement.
{"formula": "Ag3Zn4Al4", "space_group": "P-1", "property": "orbital make-up of the electronic states", "method": {"name": "r²SCAN, with Löwdin's projections of the states", "program": "our DFT code", "known_error": "In our tests on 61 crystals, our DFT code and VASP agreed within 0.05 eV on a centre and 1 point on a share nine times in ten, but another choice of orbitals often changes a share by 10 to 60% of itself, and typically moves a centre by 0.1 eV, or by 0.3 for an early metal's d and 0.7 for a metal's p."}, "notes": ["Our DFT code projects the states on free atoms' orbitals, made orthogonal by Löwdin's method, and our own script averages over energy, so counts and shares are approximate.", "A shell's centre is the mean energy of the middle 80% of its filled states, over all its element's atoms, and its marks are the means around their 10% and 90% points. Its count includes its share of the bonds, so a formally empty shell has one too.", "In our tests against measurement (in arXiv:1505.05245 and arXiv:2007.11150), r²SCAN put the d states of Zn and Cd 1.6 to 3.2 eV too high.", "Energies are from the Fermi level, and states are counted down to −12 eV, or −17 for Zn 3d and Al 3p. A shell may have gaps between its marks, so its centre is a mean and needn't be a level. Weight in a distant band can pull a mark far out, and the centre too.", "Densities of states are of both spins, and are converged to about 5%, except beside narrow peaks and in dips. Those at the Fermi level are averaged over about 0.1 eV, so beside a steep edge they take in its tail."], "caution": "Some of these results are doubtful; see the notes after them.", "values": {"filled_shells": {"Ag 4d": {"electrons_per_atom": 9.8, "centre_eV": -5.83, "lower_mark_eV": -7.0, "upper_mark_eV": -4.6}, "Zn 3d": {"electrons_per_atom": 10.0, "centre_eV": -7.96, "lower_mark_eV": -8.3, "upper_mark_eV": -7.3}, "Al 3p": {"electrons_per_atom": 2.7, "centre_eV": -4.19, "lower_mark_eV": -8.4, "upper_mark_eV": -0.8}}, "states_at_the_fermi_level_per_eV_per_atom": 0.29, "mean_states_per_eV_per_atom_in_ranges_from_the_fermi_level": {"−1.5 to 0 eV": 0.3, "−0.3 to 0 eV": 0.31, "0 to 0.3 eV": 0.28, "0 to 1.5 eV": 0.3}, "shares_at_the_fermi_level_percent": {"Al 3p": 38, "Ag 4d": 6, "Zn 3d": 1, "the rest": 55}, "states_at_the_fermi_level_per_eV_per_atom_of_its_element": {"Ag 4d": 0.062, "Zn 3d": 0.01, "Al 3p": 0.3}}, "structure": {"cell": {"a": 4.846, "b": 6.352, "c": 6.447, "alpha": 111.98, "beta": 105.69, "gamma": 95.01}, "sites": [["Ag", "1a", 0, 0, 0], ["Ag", "2i", 0.1004, 0.8079, 0.3672], ["Zn", "2i", 0.1928, 0.64, 0.7314], ["Zn", "2i", 0.4588, 0.0958, 0.8209], ["Al", "2i", 0.2755, 0.4478, 0.0887], ["Al", "2i", 0.3555, 0.2722, 0.4536]], "relaxed_in": "r²SCAN", "starting_structure": "a calculated one from the Alexandria database"}, "ground_state": {"method": "r²SCAN", "program": "our DFT code", "energy_above_hull_meV_per_atom": 59, "magnetic_order": "none"}, "notes_on_the_results": {"notes": ["Within 1.5 eV of the Fermi level the density of states, per eV and atom and averaged over about 0.1 eV, is highest (0.32) at −0.20 eV. Within 1.5 eV of the Fermi level it is lowest (0.27) at −0.75 eV.", "The rest of the states lies in shells that aren't named, such as most elements' outer s, or in no orbital, as between the atoms. At the Fermi level it is so large that the named shells are a poor description. Most metals' empty p shells aren't projected on, so their neighbours' counts and shares take in part of that weight."]}, "run_times": {"this_property": ["Our DFT code, r²SCAN single point with density of states (11 atoms, 336 k-points, 2,160-point k-mesh for the density of states): 77 s on 16 vCPUs (AMD EPYC)."]}}